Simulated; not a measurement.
{"formula": "MgPdZn3", "space_group": "P2_1/m", "property": "plasma frequency and Fermi velocity", "method": {"name": "r²SCAN", "program": "The DFT code and BoltzTraP2 26.3.1", "known_error": "In our tests on 28 metals, its plasma frequencies missed the measured ones by 13% in the median and were mostly too high, most of all in the magnets Fe and FeSn, at 1.7 and 2.6 times the measured."}, "notes": ["BoltzTraP2 interpolated the bands from 2709 irreducible k-points. The sums over the Fermi surface are at 300 K, without spin–orbit coupling. The plasma frequency is Drude's, unscreened. All electrons are taken to have one mean free path λ, which isn't calculated. Correlations that make electrons heavier are left out."], "structure": {"cell": {"a": 4.903, "b": 5.134, "c": 6.248, "beta": 90.52}, "sites": [["Mg", "2e", 0.1362, 0.25, 0.287], ["Pd", "2e", 0.8856, 0.25, 0.8752], ["Zn", "2e", 0.6253, 0.25, 0.5282], ["Zn", "4f", 0.3538, 0.0088, 0.8241]], "relaxed_in": "r²SCAN", "starting_structure": "a calculated one from the Alexandria database"}, "values": {"plasma_frequency_eV": 4.99, "rms_fermi_velocity_1e5_m_per_s": 7.99, "resistivity_times_mean_free_path_1e-16_ohm_m2": 16.7, "lowest_plasma_frequency_eV": 4.11, "highest_plasma_frequency_eV": 5.64, "resistivity_times_mean_free_path_along_best_axis_1e-16_ohm_m2": 13.9, "resistivity_times_mean_free_path_along_worst_axis_1e-16_ohm_m2": 22.4}, "ground_state": {"method": "r²SCAN", "program": "dft", "energy_above_hull_meV_per_atom": 86, "magnetic_order": "none"}, "notes_on_the_results": {"notes": ["The plasma frequency is 5.64 eV along b, 5.11 at 17° from [10−1] and 4.11 at 21° from the normal to the bc plane, with a root mean square of 4.99. On their own k-mesh, these sums have 0.24 states per eV and atom at the Fermi level.", "The resistivity times λ is 13.9 × 10⁻¹⁶ Ω m² along b, 15.8 at 13° from [10−1] and 22.4 at 25° from the normal to the bc plane, with a harmonic mean of 16.7."]}, "run_times": {"this_property": ["r²SCAN single point with band energies, 8 runs (10 atoms, 300 k-points): from 11 s (bands at 144 k-points) to 31 s (bands at 1,355 k-points) on 16 vCPUs (AMD EPYC), summing to 2.4 min.", "BoltzTraP2, band interpolation and Boltzmann transport, 4 runs (10 atoms, 6 bands): from 7 s (144 irreducible k-points) to 40 s (2,709 irreducible k-points) on 4 vCPUs (Intel Xeon), summing to 67 s.", "Together these used 43 vCPU-minutes."]}}